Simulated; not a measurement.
{"formula": "Ba2Rh3PdSn4", "space_group": "P-4m2", "property": "relaxed structure and formation energy", "method": {"name": "r²SCAN", "program": "dft", "known_error": "On alloys and other crystals with few anions or none in our tests, it missed measured formation enthalpies by 0.05 eV per atom and volumes by 1.5% on average. Its competing phases and elements may have used any of our builds. Put on one zero, their energies agreed within 0.13 meV per atom in nine of ten, but about one magnetic run in fifty ended in another state."}, "notes": ["A learned potential took the relaxation's first steps, and DFT finished it. No distortion of lower symmetry was looked for, except any that an order of spins or orbitals brings, so the crystal may be unstable against one.", "The values with spin–orbit coupling rest on a further run, with no atom moved. All the others leave it out.", "The hull is built from a list of measured and predicted phases of these elements, in the same method. Most of those were relaxed by a learned potential and then loosely by DFT, which in a few left the potential's cell as it was.", "In our tests the cohesive energies of 22 transition metals missed by 0.4 eV per atom on average, and a compound carries its elements' errors in proportion.", "The states at the Fermi level are averaged over about 0.1 eV.", "A label such as Rh1 counts that element's sites, in the structure's order.", "Our list of phases has no other structure of this formula, so none was compared.", "r²SCAN puts grey tin, the reference for Sn, about 0.1 eV per atom too far below white tin, the metal (against the real difference in Mehl et al., arXiv:2010.07168). So a metal's formation energy can be about 0.1 eV too high for each Sn atom, as our fit to measured intermetallics also finds, with a wide scatter. That changes its energy above the hull only where elemental Sn is a competing phase."], "values": {"formation_energy_eV_per_atom": -0.654, "energy_above_hull_meV_per_atom": 31, "cohesive_energy_eV_per_atom": 4.41, "band_gap_eV": 0.0, "states_at_fermi_level_per_eV_per_atom": 0.71, "unenhanced_sommerfeld_coefficient_mJ_per_K2_per_mol_of_atoms": 1.67, "density_g_per_cm3": 8.17, "volume_Å3_per_atom": 23.67, "magnetic_order": "none", "formation_energy_with_spin_orbit_eV_per_atom": -0.652, "band_gap_with_spin_orbit_eV": 0.0, "states_at_fermi_level_with_spin_orbit_per_eV_per_atom": 0.72, "dimensions_of_bonding": 3, "is_polar": false, "nearest_neighbours_Å": {"Pd–Sn": 2.68, "Rh–Sn": 2.68, "Ba–Rh": 3.5}, "neighbours": {"Ba": "6 Rh (2 at 3.50 and 4 at 3.62 Å), 2 Pd at 3.50 Å and 8 Sn (4 at 3.59 and 4 at 3.60 Å) [1 more Sn at 3.84 Å]", "Rh1": "4 Sn at 2.68 Å, 4 Pd at 3.35 Å and 4 Ba at 3.50 Å", "Rh2": "5 Sn (1 at 2.70 and 4 at 2.71 Å) and 4 Ba at 3.62 Å", "Pd": "4 Sn at 2.68 Å, 4 Rh at 3.35 Å and 4 Ba at 3.50 Å", "Sn1 and Sn2": "4 Rh at 2.71 Å, 4 Sn at 3.35 Å and 4 Ba at 3.60 Å", "Sn3": "3 Rh (2 at 2.68 and 1 at 2.70 Å), 2 Pd at 2.68 Å and 4 Ba at 3.59 Å [1 more Ba at 3.84 Å]"}, "lowest_mixture_of_other_formulas": [{"formula": "BaRh2Sn2", "space_group": "I4/mmm", "share_of_atoms": 0.75, "formation_energy_eV_per_atom": -0.663, "structure_is_by_analogy": true}, {"formula": "BaPd2Sn2", "space_group": "P2_1/m", "share_of_atoms": 0.25, "formation_energy_eV_per_atom": -0.752, "structure_is_from": "OQMD"}], "energy_above_that_mixture_meV_per_atom": 31}, "structure": {"cell": {"a": 4.732, "c": 10.572}, "sites": [["Ba", "2g", 0, 0.5, 0.2437], ["Rh", "1a", 0, 0, 0], ["Rh", "2g", 0, 0.5, 0.6249], ["Pd", "1b", 0.5, 0.5, 0], ["Sn", "1c", 0.5, 0.5, 0.5], ["Sn", "1d", 0, 0, 0.5], ["Sn", "2g", 0, 0.5, 0.8801]], "relaxed_in": "r²SCAN", "before_relaxation": {"source": "a calculated one from the Alexandria database", "space_group": "P-4m2", "cell": {"a": 4.769, "c": 10.631}, "sites": [["Ba", "2g", 0, 0.5, 0.2438], ["Rh", "1a", 0, 0, 0], ["Rh", "2g", 0, 0.5, 0.624], ["Pd", "1b", 0.5, 0.5, 0], ["Sn", "1c", 0.5, 0.5, 0.5], ["Sn", "1d", 0, 0, 0.5], ["Sn", "2g", 0, 0.5, 0.8785]]}}, "notes_on_the_results": {"notes": ["The formation energy is relative to bcc Ba, fcc Rh, fcc Pd (ferromagnetic in r²SCAN, unlike the real metal; the moments lower that metal by about 10 meV per Pd atom) and grey Sn.", "No lower state came from starting with parallel or opposed spins."]}, "run_times": {"relaxation_and_ground_state": ["The learned potential PET-MAD, first guess at the structure, which DFT may not use (10 atoms): 11 s on 4 vCPUs (AMD EPYC).", "r²SCAN single point, 8 runs: from 13 s (10 atoms, 128 k-points, light settings) to 92 s (20 atoms, 64 k-points, spin-polarised, light settings) on 4 vCPUs, summing to 5.2 min.", "r²SCAN single point (20 atoms, 64 k-points, spin-polarised, light settings): 28 s on 16 vCPUs (AMD EPYC).", "r²SCAN relaxation (10 atoms, 192 k-points, 5 steps): 12 s on 16 vCPUs (AMD EPYC).", "r²SCAN single point with band energies (10 atoms, 196 k-points, bands at 121 k-points): 21 s on 16 vCPUs (Intel Xeon).", "r²SCAN single point with density of states (10 atoms, 72 k-points, 576-point k-mesh for the density of states): 30 s on 4 vCPUs (AMD EPYC).", "r²SCAN+SOC single point with density of states (10 atoms, 72 k-points, 576-point k-mesh for the density of states): 33 s on 16 vCPUs (AMD EPYC).", "Together these used 48 vCPU-minutes."]}}